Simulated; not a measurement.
{"formula": "CuGaSe2", "space_group": "I-42d", "property": "the elastic constants, and the bulk, shear and Young's moduli", "method": {"name": "small strains, starting from the crystal as relaxed in revPBE+D3", "program": "our DFT code", "run_in": "revPBE+D3", "as_run": ["Our DFT code strained the relaxed crystal, in revPBE+D3."], "in_general": "The cell is strained slightly along each independent direction, its atoms are relaxed, and the elastic constants are read from the stresses, in the ground state's own method and magnetic order. The moduli are Hill's means for a dense polycrystal at 0 K. They say how a perfect crystal gives at first, and nothing of when it yields or breaks. Our DFT code, VASP or ABINIT gives the forces and stresses, and our own scripts fit the constants to them. Outside our DFT code they also relax the atoms, and they correct VASP's stress for its cutoff."}, "notes": ["Our DFT code strained the relaxed crystal, in revPBE+D3."], "values": {"bulk_modulus_in_GPa": 71, "shear_modulus_in_GPa": 29, "Young's_modulus_in_GPa": 76}, "structure": {"cell": {"a": 5.57, "c": 11.036}, "sites": [["Cu", "4a", 0, 0, 0], ["Ga", "4b", 0, 0, 0.5], ["Se", "8d", 0.2436, 0.25, 0.125]], "relaxed_in": "revPBE+D3", "starting_structure": "a measured one from the Crystallography Open Database"}, "notes_on_the_results": {"notes": ["Elastic constants in GPa (atoms relaxed under strains of about 1%, x along a and y in the plane of a and b): C₁₁ = 94.0, C₁₂ = 59.3, C₁₃ = 59.5, C₃₃ = 93.2, C₄₄ = 40.1, C₆₆ = 41.0.", "A polycrystal, by Hill's mean: bulk modulus 70.9 GPa, shear modulus 28.7 GPa, Young's modulus 75.8 GPa, Poisson's ratio 0.32."]}, "run_times": {"this_calculation": ["Our DFT code, revPBE+D3 relaxation in a fixed cell for the elastic constants, 4 runs (8 atoms, 12×12×12 k-mesh): from 87 s (6 steps) to 2.2 min (5 steps) on 16 vCPUs (AMD EPYC), summing to 7.3 min."]}}